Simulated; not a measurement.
{"formula": "CaSiO3", "space_group": "C2/c", "property": "Bader charges", "method": {"name": "r²SCAN, with Bader's analysis of the density", "program": "our DFT code", "known_error": "In our tests on over 100 crystals, our DFT code's and VASP's mean charges of an element differed by 0.01 e in the median, and by about 0.3 e at most, in perchlorates, where our DFT code's match a calculation with all the electrons."}, "notes": ["Sites are numbered by element in the order of the structure's list, and are given only where an element's atoms differ by 0.05 e or more.", "A Bader charge is not an oxidation state: in a salt it's usually smaller, and in an alloy it also counts how the atoms share the space.", "Our own script averages the atoms' charges, and gives any maximum of the density on a bond between two like atoms of a non-metal or metalloid to those atoms.", "The remaining notes are on the crystal's structure and ground state.", "A real form can lie above another if it is made at high pressure or temperature. DFT can also misrank two forms, as r²SCAN puts rutile above anatase, and hcp Co above bcc.", "The gap in r²SCAN is typically 20 to 30% too narrow, by our tests."], "caution": "The crystal's structure or ground state is in some doubt; see the notes after the results.", "values": {"mean_charges_e": {"Ca": 1.66, "Si": 3.31, "O": -1.66}, "charges_of_unlike_sites_e": {"O1": -1.71, "O2": -1.71, "O3": -1.71, "O4": -1.63, "O5": -1.64, "O6": -1.63, "O7": -1.63, "O8": -1.64, "O9": -1.63}, "mean_basin_volumes_Å3": {"Ca": 12.0, "Si": 2.9, "O": 17.0}}, "structure": {"cell": {"a": 6.826, "b": 11.846, "c": 19.59, "beta": 90.65}, "sites": [["Ca", "4a", 0, 0, 0], ["Ca", "4e", 0, 0.0045, 0.25], ["Ca", "4e", 0, 0.3288, 0.25], ["Ca", "4e", 0, 0.6578, 0.25], ["Ca", "8f", 0.0111, 0.3355, 0.5004], ["Si", "8f", 0.0933, 0.1703, 0.6279], ["Si", "8f", 0.2016, 0.2027, 0.1222], ["Si", "8f", 0.2066, 0.4615, 0.1249], ["O", "8f", 0.0517, 0.0574, 0.8739], ["O", "8f", 0.0561, 0.2815, 0.8748], ["O", "8f", 0.1096, 0.3327, 0.1237], ["O", "8f", 0.1452, 0.1491, 0.1936], ["O", "8f", 0.1523, 0.1546, 0.0479], ["O", "8f", 0.1547, 0.4876, 0.6974], ["O", "8f", 0.1581, 0.4849, 0.5524], ["O", "8f", 0.1911, 0.1721, 0.7022], ["O", "8f", 0.2009, 0.1703, 0.5565]], "relaxed_in": "r²SCAN", "starting_structure": "a measured one from the Crystallography Open Database"}, "ground_state": {"method": "r²SCAN", "program": "our DFT code", "energy_above_hull_meV_per_atom": 17, "magnetic_order": "none"}, "notes_on_the_results": {"notes": ["The remaining notes are on the crystal's structure and ground state.", "The crystal lies 17 meV per atom above another structure of this formula, a measured one (COD 9005777) in space group P-1."]}, "run_times": {"this_property": ["Our DFT code, r²SCAN single point with Bader charges (60 atoms, 48 k-points): 36 s on 16 vCPUs (AMD EPYC)."]}}